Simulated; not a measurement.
{"formula": "InRhO3", "space_group": "Pnma", "property": "point defect", "of": {"defect": "O vacancy", "site_is_one_of": [["O", "4c", 0.431, 0.25, 0.6374], ["O", "8d", 0.1983, 0.5775, 0.695]]}, "method": {"name": "r²SCAN supercell at one k-point, searched from several starting structures in PBEsol, corrected for its size, and set against HSE06's band edges", "program": "VASP 6.6.1, with our DFT code for the band edges and the permittivity, and pydefect 0.10.1 for the correction", "known_error": "Seven anion vacancies' levels were 0.6 eV from measured ones on average; formation energies were 0.5 eV off for Schottky and Frenkel pairs, nearly all in halides, and a like calculation of neutral oxygen vacancies was 0.8 eV off."}, "notes": ["Charges from +2 to −2 were calculated, in a supercell of 80 atoms whose images lie 10.5 Å apart. There, at one mean-value k-point, away from Γ, VASP relaxed ten defect structures with PBEsol, and then, with r²SCAN, the best at each charge that the defect held. A relaxation stops, often at its first step in the second functional, once it is predicted to gain under 4 meV more in the first or 8 meV in the second, and that gain is counted. One that runs out of steps may have up to 50 meV left. The size correction (after Kumagai and Oba) uses a static permittivity of 14 to 34 by axis.", "The remaining notes are on the crystal's structure and ground state.", "A real form can lie above another if it is made at high pressure or temperature. DFT can also misrank two forms, as r²SCAN puts rutile above anatase, and hcp Co above bcc.", "The gap of an oxide of Zn, Cd, In or tetravalent Sn in r²SCAN is often half the real one."], "caution": "Some of these results are doubtful; see the notes after them.", "values": {"stable_charges": null, "transition_levels": null, "formation_energy_with_fermi_level_at_valence_band_top_eV": null, "formation_energy_with_fermi_level_in_mid_gap_eV": null}, "structure": {"cell": {"a": 5.435, "b": 7.729, "c": 5.255}, "sites": [["In", "4c", 0.0646, 0.25, 0.4744], ["Rh", "4a", 0, 0, 0], ["O", "4c", 0.431, 0.25, 0.6374], ["O", "8d", 0.1983, 0.5775, 0.695]], "relaxed_in": "r²SCAN", "starting_structure": "a calculated one from the Materials Project"}, "ground_state": {"method": "r²SCAN", "program": "our DFT code", "energy_above_hull_meV_per_atom": 47, "magnetic_order": "none"}, "notes_on_the_results": {"notes": ["The band edges are HSE06's, by our DFT code, 2.2 eV apart. Aligned by the mean electrostatic potential, HSE06's valence-band top lies 1.10 eV below r²SCAN's, and its conduction-band bottom 0.19 eV above r²SCAN's, whose gap is 0.91 eV with the supercell's settings. Unless it is said below, a deep level stays put while those edges move, so its depth changes by that edge's shift.", "The defect's levels aren't settled, since the perfect crystal itself gains by the distortion that the defect sets off.", "What follows is what came out all the same, and none of it is settled. Started from the distortion around one of the defect's states, the perfect supercell falls by 1.92 eV in PBEsol, and each state's energy may hold a gain of that kind. As the Fermi level rises through the gap, the defect's charge goes from 0 to −1, then −2. (0/−1) lies 1.37 eV above the valence-band top and 0.82 eV below the conduction-band bottom. (−1/−2) lies 2.12 eV above the valence-band top and 0.07 eV below the conduction-band bottom.", "At a charge of 0, its 2 nearest Rh (at first 2.10 Å away) move about 0.15 Å inwards, and its 2 nearest In (at first 2.17 Å away) move by up to 0.4 Å inwards. At a charge of −1, with one unpaired electron and 74% of the atoms' spin on two Rh, its 2 nearest Rh (at first 2.10 Å away) move about 0.2 Å inwards, and its 2 nearest In (at first 2.17 Å away) move by 0.1 to 0.4 Å inwards. At a charge of −2, its 2 nearest Rh (at first 2.10 Å away) move about 0.2 Å inwards, and its 2 nearest In (at first 2.17 Å away) move by 0.1 to 0.6 Å inwards.", "Formation energy, not settled: 0.11 eV with the Fermi level in mid-gap (0.11 eV at the valence-band top and −0.79 eV at the conduction-band bottom), under the conditions of growth that favour the defect most, with a chemical potential, counted from the element at 0 K, of −1.49 eV for O, in equilibrium with elemental Rh and solid Rh₂O₃ from the Materials Project. Under the conditions that favour it least, it costs 0.22 eV more. Where the energy is below zero, the defect would form until it had moved the Fermi level. These energies put the crystal 47 meV per atom above its competing phases of other formulas, so it is taken as level with them, which narrows the chemical potentials' range or fixes them.", "At a charge of −1 the defect can capture a hole from the valence-band top, which frees 1.37 eV. Its luminescence isn't settled, since its levels aren't, so these numbers are only for information. The atoms then move, by 1.7 amu^½ Å in mass-weighted distance, and give 0.29 eV to phonons, so the emission peaks at 1.08 eV. Of that relaxation, 0.08 eV is the correction for the cell's size, mostly for the ions' polarisation beyond it. The motion and its forces are only those within the cell. By the forces that set off that motion, the phonons' mean energy is 34 meV, and so the Huang–Rhys factor is 8.3. That makes the band 0.23 eV wide at half its height in the cold, and 0.31 eV at 300 K. The two states' parabolas cross 1.0 eV up, which is the classical barrier to capture without light. Any error in HSE06's gap passes into these energies.", "It didn't settle on every site, so a lower one may have been missed. That near the conduction-band bottom, and at so high a charge, (−1/−2) may not lie in the gap at all, given the error of the correction for the cell's size.", "The remaining notes are on the crystal's structure and ground state.", "Another structure of this formula, one from the Materials Project in space group P2_1/c, lies 30 meV per atom below the crystal."]}, "run_times": {"this_property": ["Our DFT code, r²SCAN single point (20 atoms, 36 k-points): 10 s on 4 vCPUs (AMD EPYC).", "Our DFT code, HSE06 single point with band energies (20 atoms, 64 k-points, bands at 2 k-points): 98 s on 16 vCPUs (AMD EPYC).", "Our DFT code, r²SCAN single point with band energies (20 atoms, 96 k-points, bands at 4 k-points): 13 s on 4 vCPUs (AMD EPYC).", "Our DFT code, r²SCAN DFPT Γ-point phonons, permittivity and Born charges with their ground state (20 atoms, 96 k-points, further k-points of its own for the field's response): 3.1 min on 16 vCPUs (AMD EPYC).", "Our DFT code, r²SCAN DFPT Γ-point phonons with their ground state (20 atoms, 392 k-points): 4.5 min on 16 vCPUs (AMD EPYC).", "pydefect, finite-size charge corrections, 11 runs: 2 to 4 s each on 4 vCPUs, summing to 25 s.", "Its runs, timed or not, include those on the perfect crystal, and any on an element, but not those behind its hull of competing phases."]}}